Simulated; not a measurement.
{"formula": "HgZnSe2", "space_group": "Cm", "property": "large polarons", "method": {"name": "r²SCAN+rVV10, by Fröhlich's model and Feynman's solution of it, from the band masses, the Born charges and the vibrations at Γ, with the response to a field in r²SCAN", "program": "dft", "known_error": "In our tests on six simple semiconductors and halides, the electrons' coupling lay within 20% of the value that follows from measurements in five (listed by Devreese, arXiv:cond-mat/0004497) and was half of it in CuCl (whose measured phonon we took from memory), and holes, edges of d or f bands and compounds of Pb, Bi or Po weren't tested."}, "notes": ["Spin–orbit coupling is left out. Where an edge is made of the levels of Hg or Se, other than s levels, it can change that carrier's mass severalfold, and the other values change with the mass.", "Masses are in electron masses, at the polar phonons' energy from each band edge, and α is the Fröhlich coupling. The model leaves out short-range forces, which can trap a carrier whatever its α."], "caution": "Some of these results are doubtful; see the notes after them.", "values": {"electron_frohlich_coupling": null, "electron_polaron_binding_meV": null, "electron_polaron_mass_m_e": null, "hole_frohlich_coupling": null, "hole_polaron_binding_meV": null, "hole_polaron_mass_m_e": null, "mean_longitudinal_polar_phonon_meV": null}, "structure": {"cell": {"a": 13.765, "b": 4.132, "c": 7.256, "beta": 99.46}, "sites": [["Hg", "2a", 0, 0, 0], ["Hg", "2a", 0.2434, 0, 0.7274], ["Zn", "2a", 0.4919, 0, 0.4795], ["Zn", "2a", 0.7481, 0, 0.2386], ["Se", "2a", 0.1958, 0, 0.0671], ["Se", "2a", 0.4384, 0, 0.7828], ["Se", "2a", 0.6714, 0, 0.5196], ["Se", "2a", 0.9282, 0, 0.3168]], "relaxed_in": "r²SCAN+rVV10", "starting_structure": "a calculated one from the Alexandria database"}, "ground_state": {"method": "r²SCAN+rVV10", "program": "dft", "energy_above_hull_meV_per_atom": 23, "magnetic_order": "none"}, "notes_on_the_results": {"notes": ["A polar vibration is so soft that the coupling depends on small errors in the forces. The lowest polar one lies at 17 cm⁻¹, and its kinetic energy is 84% Hg and 16% Se. Adding (2.5 meV)² to the square of each vibration's energy changes the coupling by more than our limit of 8%.", "ε∞ is 9.09 and ε₀ is 15.9, and 1/ε∞ − 1/ε₀, as a mean over directions, is 0.0470. The longitudinal polar modes that screen most lie between 5 and 29 meV. One mean stands for them only roughly. Of all this, only ε∞ counts as a value.", "Electrons, at Γ: the conductivity mass is 0.045, and α uses ⟨√m⟩² = 0.045. Summed over the polar modes, α is 0.29, and with a mean phonon of 18 meV the length √(ħ/2mω) is 69.7 Å. The polaron is bound by 5.1 meV, and its mass is 0.047. None of these numbers for the electrons counts as a value, since they rest on that soft vibration.", "Holes, at Γ: the conductivity mass is 0.19, and α uses ⟨√m⟩² = 0.31. Summed over the polar modes, α is 0.74, and with a mean phonon of 18 meV the length √(ħ/2mω) is 26.0 Å. The polaron is bound by 13.6 meV, and its mass is 0.27. With the band's anisotropy, the coupling is taken to add to the polaron's mass as α = 1.92 would in a round band. By direction and band, the masses run from about 0.039 to 2.6 or more, so one mass stands for them only roughly. None of these numbers for the holes counts as a value, since they rest on that soft vibration.", "The lowest vibration at Γ, at 17 cm⁻¹, is too near zero to tell whether the crystal would distort.", "With so narrow a calculated gap, ε∞ and a light band's mass can be far off, and the polarons' values with them.", "The remaining notes are on the crystal's structure and ground state.", "Another structure of this formula, one from Alexandria in space group I-42d, lies 6 meV per atom below the crystal.", "In r²SCAN+rVV10, a gap as narrow as this crystal's is often half the real one, or less."]}, "run_times": {"this_property": ["r²SCAN+rVV10 finite-difference Γ-point phonons with their ground state (8 atoms, 200 k-points): 5.2 min on 16 vCPUs (AMD EPYC).", "r²SCAN DFPT permittivity and Born charges with their ground state (8 atoms, 200 k-points, further k-points of its own for the field's response): 1.8 min on 16 vCPUs (AMD EPYC).", "r²SCAN+rVV10 single point with band energies (8 atoms, 120 k-points, bands at 105 k-points): 14 s on 16 vCPUs (AMD EPYC).", "Together these used 1.9 vCPU-hours."]}}